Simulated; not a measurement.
{"formula": "GeSiS3", "space_group": "P2_1/c", "property": "point defect", "of": {"defect": "As on Ge's site"}, "method": {"name": "HSE06 supercell at one k-point, with the atoms held where r²SCAN+rVV10 left them after a search in PBEsol, and corrected for its size", "program": "VASP 6.6.1, with our DFT code for the band gap and the permittivities, and pydefect 0.10.1 for the correction", "known_error": "Twenty donors' levels were 0.13 eV from measured ones on average, but the eight deeper than 0.1 eV were 0.3 off and the worst 1.2."}, "notes": ["Charges from +1 to −1 were calculated, in a supercell of 60 atoms whose images lie 10.5 Å apart. There, at one mean-value k-point, away from Γ, VASP relaxed twelve defect structures with PBEsol, and then, with r²SCAN+rVV10, the best at each charge that the defect held. A relaxation stops, often at its first step in the second functional, once it is predicted to gain under 4 meV more in the first or 8 meV in the second, and that gain is counted. One that runs out of steps may have up to 50 meV left. The size correction (after Kumagai and Oba) uses a static permittivity of 5.9 to 14.5 by axis.", "Only the nearest neighbours are listed, so longer bonds may be left out.", "The remaining notes are on the crystal's structure and ground state.", "The gap in r²SCAN+rVV10 is typically 20 to 30% too narrow, by our tests."], "caution": "Some of these results are doubtful; see the notes after them.", "structure": {"cell": {"a": 7.05, "b": 10.491, "c": 6.562, "beta": 107.14}, "sites": [["Ge", "4e", 0.1244, 0.0429, 0.2774], ["Si", "4e", 0.3083, 0.7245, 0.4861], ["S", "4e", 0.0492, 0.664, 0.9], ["S", "4e", 0.2169, 0.5296, 0.4398], ["S", "4e", 0.5084, 0.7355, 0.8039]], "relaxed_in": "r²SCAN+rVV10", "starting_structure": "a calculated one from the Alexandria database"}, "values": {"host_band_gap_eV": 2.9, "stable_charges": [1, -1], "further_charges_may_be_stable": true, "transition_levels": [{"charges": "+1/-1", "above_valence_band_eV": 1.66, "below_conduction_band_eV": 1.24}]}, "ground_state": {"method": "r²SCAN+rVV10", "program": "our DFT code", "energy_above_hull_meV_per_atom": 26, "magnetic_order": "none"}, "notes_on_the_results": {"notes": ["VASP then ran HSE06 on three of the defect's structures and on the perfect cell, with the atoms held. Those are the states that were stable in r²SCAN or might become so, and the hybrid hasn't tested any other charge. The valence-band top is the perfect cell's highest level, moved by r²SCAN's step from its k-point to the true top, and the gap of 2.9 eV is HSE06's by our DFT code.", "As the Fermi level rises through the gap, the defect's charge goes from +1 to −1. (+1/−1) lies 1.66 eV above the valence-band top and 1.24 eV below the conduction-band bottom. It takes more than one electron at once, but there the charge 0 lies 0.05 eV higher, so near that a negative U isn't shown.", "Counting from the valence-band top, the study from r²SCAN+rVV10's energies, in the same gap, has (+1/0) at 1.57 eV; (0/−1) at 1.63 eV.", "At a charge of +1, it has 3 S at 2.27 to 2.47 Å, where Ge had 3 S at 2.41 to 2.60 Å, and lies 0.3 Å off the site. At a charge of −1, it has 2 S at 2.29 to 2.34 Å and 1 Ge at 2.53 Å, where Ge had 3 S at 2.41 to 2.60 Å (of which 1 S is now 3.40 Å away), and lies 0.9 Å off the site.", "HSE06 often makes so wide a gap too narrow, by a few tenths of an eV or, in the widest, by over 2 eV, so levels may lie further from one edge or both than is given, and one just inside the true gap may be missed."]}, "run_times": {"this_property": ["Our DFT code, r²SCAN single point, 2 runs (20 atoms): 10 s (24 k-points) and 17 s (90 k-points) on 4 vCPUs (Intel Xeon 6975P-C).", "Our DFT code, r²SCAN single point with band energies, 3 runs (20 atoms, 24 k-points): from 11 s (bands at 17 k-points) to 36 s (bands at 78 k-points) on 4 vCPUs, summing to 65 s.", "Our DFT code, r²SCAN single point with band energies (20 atoms, 48 k-points, bands at 4 k-points): 3 s on one H100 GPU.", "Our DFT code, HSE06 single point with band energies (20 atoms, 24 k-points, bands at 2 k-points): 3.9 min on 16 vCPUs (AMD EPYC).", "Our DFT code, r²SCAN DFPT Γ-point phonons, permittivity and Born charges with their ground state (20 atoms, 32 k-points, further k-points of its own for the field's response): 2.5 min on 4 vCPUs (AMD EPYC 9R45).", "pydefect, finite-size charge corrections, 13 runs: 2 to 3 s each on 4 vCPUs (AMD EPYC), summing to 28 s.", "Its runs, timed or not, include those on the perfect crystal, and the semilocal search for the defect's structures."]}}